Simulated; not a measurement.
{"formula": "TaNbSe4", "space_group": "P-6m2", "property": "refractive index and optical absorption", "method": {"name": "r²SCAN+rVV10 by independent particles, moved to HSE06's gap, without excitons, local fields, phonons or spin–orbit coupling", "program": "dft", "known_error": "In our test on PbTe, whose gap spin–orbit coupling nearly closes, this method falsely made it a solar cell of 28% efficiency."}, "notes": ["Spin–orbit coupling, which is left out, may change the gap and this spectrum.", "The onsets share the error of HSE06's gap. In our one test on a magnet of a 4d or 5d metal HSE06's gap was about 2 eV wider than the measured one, and in 44 magnetic insulators of 3d metals it missed by 0.7 eV on average.", "The remaining notes are on the crystal's structure and ground state.", "r²SCAN+rVV10 can choose the wrong magnetic order, or give one to a crystal that really has none."], "caution": "Some of these results are doubtful; see the notes after them.", "values": {"refractive_index_at_long_wavelengths": 4.72, "electronic_permittivity": 22.3, "refractive_index_at_589_nm": 2.94, "refractive_index_at_589_nm_by_polarisation": {"across c": 3.1, "along c": 2.59}, "birefringence_at_long_wavelengths": 1.382, "birefringence_at_589_nm": 0.681, "abbe_number": null, "onset_of_direct_absorption_at_1_per_μm_eV": 0.55, "onset_above_band_gap_eV": 0.12, "onset_of_direct_absorption_at_10_per_μm_eV": 0.71, "direct_absorption_at_589_nm_per_μm": 10, "efficiency_of_an_ideal_solar_cell_0.5_μm_thick_by_direct_absorption_percent": 11.0}, "structure": {"cell": {"a": 3.461, "c": 12.892}, "sites": [["Ta", "1a", 0, 0, 0], ["Nb", "1b", 0, 0, 0.5], ["Se", "2h", "1/3", "2/3", 0.129], ["Se", "2i", "2/3", "1/3", 0.3704]], "relaxed_in": "r²SCAN+rVV10", "starting_structure": "a guess, made by putting other elements into another crystal's structure, and relaxing or resizing it with learned potentials"}, "ground_state": {"method": "r²SCAN+rVV10", "program": "dft", "energy_above_hull_meV_per_atom": 0, "magnetic_order": "antiferromagnetic"}, "notes_on_the_results": {"notes": ["Spin–orbit coupling takes much of r²SCAN+rVV10's gap, so this spectrum, which lacks it, may be far from the real one.", "Every transition is moved up by 0.32 eV, which makes the least direct gap 0.51 eV, as in HSE06. The band gap in HSE06 is 0.43 eV, and without phonons nothing is absorbed between the two.", "The transition across r²SCAN+rVV10's least direct gap is weak: its Kane energy 2|p|²/m is 0.03 eV, as a mean over polarisations (0.05 across c and 0.00 along c). The first transition at that point whose mean Kane energy is 1 eV or more lies 2.37 eV higher.", "Some polarisation reaches 1 per μm at 0.51 eV, and at 0.62 eV all of them do, a spread of 0.11 eV. By axis, it is first reached at 0.53 eV across c and 0.61 eV along c.", "Up to 8 eV, the mean ε₂, smoothed, has peaks of 32 at 0.9 eV, 10 at 3.1 eV and 13 at 4.9 eV.", "Light of 589 nm lies above the direct gap, so the index there is the real part of a complex one, which we haven't tested and which can change fast with the wavelength. The mean index rises by 0.6425 from 656 to 486 nm, for an Abbe number of 3.0, which doesn't count, since the crystal absorbs at or near those wavelengths.", "Sunlight (AM1.5G) offers 66.8 mA/cm² above the band gap of 0.43 eV, of which a film 500 nm thick on a mirror, with no reflection at its front, absorbs 64.8 by direct transitions. With only the radiative loss of a perfect absorber with that gap, a film's efficiency would be 11.0%. That is as uncertain as the absorption near the edge.", "The shift exceeds the gap that it corrects, so the strength of the absorption near the edge is uncertain. Where that absorption is strong, the index is uncertain too, even at long wavelengths. In a magnet one shift for all transitions is crude, and those within an ion's own shell, which colour many such crystals, are missing. Its magnetic order, with its orbitals, has less symmetry than the given structure, and so adds to any difference between polarisations. Domains, or warmth, would average that part out. Local fields would lower the index and the absorption most for light polarised perpendicular to its layers. In our tests on four layered semiconductors, that index less the one within the layers was 0.2 to 0.6 too high, so a large birefringence may be half the real one, and a small one many times too small or of the wrong sign.", "The order of its spins splits polarisations that the given structure makes alike, so the spread of the onsets is unsure, and the birefringence may owe something to that order.", "HSE06 can hold up moments and open a false gap in a compound of a 4d or 5d metal that is really a metal, as many ruthenates and molybdates are.", "The remaining notes are on the crystal's structure and ground state.", "In its magnetic order, a distortion shifts atoms by up to 0.01 Å, which is averaged out in the structure that is given.", "Calculated moments can open a gap as narrow as this crystal's in one that is really a metal, as r²SCAN's do in TaSe₂, though a real gap may also be wider."]}, "run_times": {"this_property": ["HSE06 single point with band energies, 2 runs (24 atoms, 18 k-points, spin-polarised): 3.1 min (bands at 7 k-points) and 4.1 min (bands at 12 k-points) on 32 vCPUs (AMD EPYC).", "PBEsol+U single point (24 atoms, 6 k-points, spin-polarised): 19 s on 4 vCPUs (AMD EPYC).", "HSE06 single point (24 atoms, 18 k-points, spin-polarised): 25 min on 16 vCPUs (AMD EPYC).", "r²SCAN+rVV10 single point with independent-particle optics, 2 runs (24 atoms, 192 k-points, spin-polarised): 5.3 min (1 k-point for the optics, 70 empty bands) and 2.6 h (140 empty bands) on 16 vCPUs (AMD EPYC).", "Together these used 53 vCPU-hours."]}}